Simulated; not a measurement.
{"formula": "MgMnVF6", "space_group": "P4_2nm", "property": "infrared spectrum", "method": {"name": "r²SCAN+U (U = 1.7 eV on Mn and 1 eV on V), from the harmonic vibrations at Γ and the Born charges, with those charges from Berry phases, and with the electronic permittivity in HSE06", "program": "dft", "known_error": "In our tests of r²SCAN on 200 measured infrared and Raman lines of 41 crystals, half of the frequencies were within 1.6% and nine in ten within 7%, soft ones worst, but no intensity was compared with a measurement; none of those tests was on a magnet."}, "notes": ["In our tests HSE06's electronic permittivity was 5% below the measured one in MnO, and 7 to 25% below PBEsol+U's in four oxides.", "By symmetry, the optical modes are 3B1 + 9B2, seen in Raman spectra alone; 8A1 + 14E, seen in both Raman and infrared spectra; and 3A2, seen in neither.", "Only a few kinds of bond are examined in naming a mode's motion, so it may also stretch others.", "The lines are at their harmonic, transverse frequencies. Stability away from Γ wasn't calculated. Intensities are areas, averaged over directions and for a mole of the formula as it's written. A relative one has the largest as 100, and is null where symmetry forbids the line. Brackets give the direction of the field that is absorbed. Only the main shares of the kinetic energy are given.", "The remaining notes are on the crystal's structure and ground state.", "In our tests on five chlorides and bromides, the gap in r²SCAN with a U was up to 1.5 eV too narrow. We have tested no fluoride, whose gap may be several eV too narrow.", "r²SCAN+U can choose the wrong magnetic order, or give one to a crystal that really has none."], "values": {"infrared_active_lines": 22, "strongest_line_cm-1": 435, "its_intensity_km_per_mol": 758, "total_intensity_km_per_mol": 2250, "highest_polar_longitudinal_frequency_cm-1": 565, "lines": [{"frequency_cm-1": 61, "symmetry": "B1", "relative_intensity": null, "raman_active": true, "kinetic_energy": "F 100%"}, {"frequency_cm-1": 102, "symmetry": "E (⊥ c)", "relative_intensity": 0, "raman_active": true, "kinetic_energy": "Mn 65%, F 24%"}, {"frequency_cm-1": 116, "symmetry": "E (⊥ c)", "relative_intensity": 0, "raman_active": true, "kinetic_energy": "F 53%, V 34%"}, {"frequency_cm-1": 124, "symmetry": "A2", "relative_intensity": null, "raman_active": false, "kinetic_energy": "F 100%"}, {"frequency_cm-1": 150, "symmetry": "A2", "relative_intensity": null, "raman_active": false, "kinetic_energy": "F 100%"}, {"frequency_cm-1": 152, "symmetry": "B2", "relative_intensity": null, "raman_active": true, "kinetic_energy": "Mn 43%, F 29%, V 22%"}, {"frequency_cm-1": 153, "symmetry": "E (⊥ c)", "relative_intensity": 5, "raman_active": true, "kinetic_energy": "F 80%"}, {"frequency_cm-1": 188, "symmetry": "E (⊥ c)", "relative_intensity": 21, "raman_active": true, "kinetic_energy": "F 66%, Mn 28%"}, {"frequency_cm-1": 191, "symmetry": "E (⊥ c)", "relative_intensity": 6, "raman_active": true, "kinetic_energy": "F 76%, V 15%"}, {"frequency_cm-1": 195, "symmetry": "B1", "relative_intensity": null, "raman_active": true, "kinetic_energy": "F 100%"}, {"frequency_cm-1": 206, "symmetry": "B2", "relative_intensity": null, "raman_active": true, "kinetic_energy": "F 37%, V 37%, Mn 26%"}, {"frequency_cm-1": 229, "symmetry": "E (⊥ c)", "relative_intensity": 2, "raman_active": true, "kinetic_energy": "F 47%, V 34%, Mn 17%"}, {"frequency_cm-1": 235, "symmetry": "B1", "relative_intensity": null, "raman_active": true, "kinetic_energy": "F 100%"}, {"frequency_cm-1": 240, "symmetry": "A1 (∥ c)", "relative_intensity": 7, "raman_active": true, "kinetic_energy": "Mn 56%, F 23%, V 20%"}, {"frequency_cm-1": 244, "symmetry": "A2", "relative_intensity": null, "raman_active": false, "kinetic_energy": "F 100%"}, {"frequency_cm-1": 256, "symmetry": "B2", "relative_intensity": null, "raman_active": true, "kinetic_energy": "F 61%, Mg 32%"}, {"frequency_cm-1": 275, "symmetry": "E (⊥ c)", "relative_intensity": 4, "raman_active": true, "kinetic_energy": "F 87%"}, {"frequency_cm-1": 296, "symmetry": "E (⊥ c)", "relative_intensity": 1, "raman_active": true, "kinetic_energy": "F 55%, Mg 31%"}, {"frequency_cm-1": 318, "symmetry": "E (⊥ c)", "relative_intensity": 0, "raman_active": true, "kinetic_energy": "F 61%, Mn 22%"}, {"frequency_cm-1": 322, "symmetry": "A1 (∥ c)", "relative_intensity": 8, "raman_active": true, "kinetic_energy": "F 55%, V 19%"}, {"frequency_cm-1": 340, "symmetry": "E (⊥ c)", "relative_intensity": 9, "raman_active": true, "kinetic_energy": "F 46%, Mg 28%, V 17%"}, {"frequency_cm-1": 347, "symmetry": "A1 (∥ c)", "relative_intensity": 25, "raman_active": true, "kinetic_energy": "F 87%"}, {"frequency_cm-1": 354, "symmetry": "E (⊥ c)", "relative_intensity": 2, "raman_active": true, "kinetic_energy": "F 56%, Mg 26%, V 17%", "motion": "stretches Mg–F and V–F"}, {"frequency_cm-1": 360, "symmetry": "B2", "relative_intensity": null, "raman_active": true, "kinetic_energy": "F 93%"}, {"frequency_cm-1": 370, "symmetry": "A1 (∥ c)", "relative_intensity": 13, "raman_active": true, "kinetic_energy": "F 65%, V 33%", "motion": "stretches V–F"}, {"frequency_cm-1": 382, "symmetry": "B2", "relative_intensity": null, "raman_active": true, "kinetic_energy": "F 75%"}, {"frequency_cm-1": 396, "symmetry": "A1 (∥ c)", "relative_intensity": 25, "raman_active": true, "kinetic_energy": "F 79%, Mg 18%"}, {"frequency_cm-1": 399, "symmetry": "E (⊥ c)", "relative_intensity": 0, "raman_active": true, "kinetic_energy": "F 69%, V 18%", "motion": "stretches V–F"}, {"frequency_cm-1": 409, "symmetry": "A1 (∥ c)", "relative_intensity": 26, "raman_active": true, "kinetic_energy": "F 60%, Mg 40%", "motion": "stretches Mg–F"}, {"frequency_cm-1": 422, "symmetry": "E (⊥ c)", "relative_intensity": 39, "raman_active": true, "kinetic_energy": "F 65%, Mg 21%", "motion": "stretches Mg–F and V–F"}, {"frequency_cm-1": 423, "symmetry": "B2", "relative_intensity": null, "raman_active": true, "kinetic_energy": "F 98%", "motion": "stretches V–F"}, {"frequency_cm-1": 435, "symmetry": "E (⊥ c)", "relative_intensity": 100, "raman_active": true, "kinetic_energy": "F 68%, Mg 23%", "motion": "stretches Mg–F"}, {"frequency_cm-1": 471, "symmetry": "A1 (∥ c)", "relative_intensity": 0, "raman_active": true, "kinetic_energy": "F 95%"}, {"frequency_cm-1": 484, "symmetry": "B2", "relative_intensity": null, "raman_active": true, "kinetic_energy": "F 64%, V 20%", "motion": "stretches V–F"}, {"frequency_cm-1": 491, "symmetry": "A1 (∥ c)", "relative_intensity": 2, "raman_active": true, "kinetic_energy": "F 89%", "motion": "stretches Mg–F and V–F"}, {"frequency_cm-1": 500, "symmetry": "B2", "relative_intensity": null, "raman_active": true, "kinetic_energy": "F 96%", "motion": "stretches V–F"}, {"frequency_cm-1": 535, "symmetry": "B2", "relative_intensity": null, "raman_active": true, "kinetic_energy": "F 46%, Mg 46%", "motion": "stretches Mg–F"}]}, "structure": {"cell": {"a": 4.783, "c": 9.566}, "sites": [["Mg", "2a", 0, 0, 0], ["Mn", "2a", 0, 0, 0.3334], ["V", "2a", 0, 0, 0.6658], ["F", "4c", 0.1897, 0.1897, 0.8395], ["F", "4c", 0.1932, 0.1932, 0.1576], ["F", "4c", 0.2057, 0.2057, 0.5018]], "relaxed_in": "r²SCAN+U (U = 1.7 eV on Mn and 1 eV on V)", "starting_structure": "a calculated one from the Alexandria database"}, "ground_state": {"method": "r²SCAN+U", "program": "dft", "energy_above_hull_meV_per_atom": 5, "magnetic_order": "ferrimagnetic"}, "notes_on_the_results": {"notes": ["The Born charges, as means over directions and each element's atoms, are 2.11 for Mg, 2.35 for Mn, 2.03 for V and −1.08 for F. A line's dipole needn't follow from the mean Born charges, since their principal values run from −1.55 to −0.66 for F."]}, "run_times": {"this_property": ["r²SCAN+U finite-difference Γ-point phonons with their ground state (18 atoms, 64 k-points, spin-polarised): 2.4 min on 16 vCPUs (AMD EPYC).", "r²SCAN+U single point with Berry-phase polarisation, 7 runs (18 atoms, 108 k-points, spin-polarised): 32 to 82 s each on 4 vCPUs (Intel Xeon), summing to 6.1 min.", "r²SCAN+U single point with Berry-phase polarisation, 15 runs (18 atoms, 108 k-points, spin-polarised): 10 to 78 s each on 16 vCPUs, summing to 8.2 min.", "HSE06 single point (18 atoms, 18 k-points, spin-polarised): 28 s on 16 vCPUs (Intel Xeon).", "HSE06 DFPT permittivity and Born charges with their ground state (18 atoms, 18 k-points, further k-points of its own for the field's response, spin-polarised): 9.2 min on 16 vCPUs (Intel Xeon).", "Together these used 5.8 vCPU-hours."]}}